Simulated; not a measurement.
{"formula": "Ta4Mo3", "space_group": "I4/mmm", "property": "Bader charges", "method": {"name": "r²SCAN, with Bader's analysis of the density", "program": "our DFT code", "known_error": "In our tests on over 100 crystals, our DFT code's and VASP's mean charges of an element differed by 0.01 e in the median, and by about 0.3 e at most, in perchlorates, where our DFT code's match a calculation with all the electrons."}, "notes": ["Sites are numbered by element in the order of the structure's list, and are given only where an element's atoms differ by 0.05 e or more.", "A Bader charge is not an oxidation state: in a salt it's usually smaller, and in an alloy it also counts how the atoms share the space.", "Our own script averages the atoms' charges, and gives any maximum of the density on a bond between two like atoms of a non-metal or metalloid to those atoms.", "Electrons between the atoms, as in an electride, count as an atom's unless the density has a maximum there.", "The values leave out spin–orbit coupling."], "values": {"mean_charges_e": {"Ta": 0.44, "Mo": -0.58}, "charges_of_unlike_sites_e": {"Ta1": 0.3, "Ta2": 0.57}, "mean_basin_volumes_Å3": {"Ta": 16.1, "Mo": 17.8}}, "structure": {"cell": {"a": 3.227, "c": 22.613}, "sites": [["Ta", "4e", 0, 0, 0.289], ["Ta", "4e", 0, 0, 0.4293], ["Mo", "2a", 0, 0, 0], ["Mo", "4e", 0, 0, 0.1424]], "relaxed_in": "r²SCAN", "starting_structure": "a calculated one from the Alexandria database"}, "ground_state": {"method": "r²SCAN", "program": "our DFT code", "energy_above_hull_meV_per_atom": 3, "magnetic_order": "none"}, "run_times": {"this_property": ["Our DFT code, r²SCAN single point with Bader charges (7 atoms, 675 k-points): 28 s on 4 vCPUs (AMD EPYC)."]}}